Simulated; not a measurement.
{"formula": "Cd8Te7Se", "space_group": "F-43m", "property": "effective masses", "method": {"name": "r²SCAN+rVV10 without spin–orbit coupling or phonons, as the bare bands' conductivity masses, averaged over each edge's carriers at 300 K", "program": "The DFT code and BoltzTraP2 26.3.1", "known_error": "In our tests against HSE06 with spin–orbit coupling, r²SCAN's mean masses were 8% off for the electrons of 12 semiconductors and 13% off for the holes of nine, which were mostly too light."}, "notes": ["The distance to the next band is the least at one k-point, among the states within 0.1 eV of the edge.", "Spin–orbit coupling on its heavy atoms can change the masses markedly.", "Spin–orbit coupling splits a degenerate valence top, and in our tests on nine cubic crystals made the holes' density-of-states mass 1.8 times lighter.", "The calculated cell is nearly 8 copies of a smaller one. That folds the bands, so the next band can be the same one, brought from another wavevector.", "The remaining notes are on the crystal's structure and ground state.", "Without spin–orbit coupling, a narrow gap in r²SCAN+rVV10 of a compound of Sb, Te, Hg or Tl can be too wide as well as too narrow.", "With spin–orbit coupling a gap in r²SCAN+rVV10 is usually too narrow, so it needn't be nearer the real one than the gap without."], "caution": "The crystal's structure or ground state is in some doubt; see the notes after the results.", "structure": {"cell": {"a": 12.931}, "sites": [["Cd", "16e", 0.1254, 0.1254, 0.1254], ["Cd", "16e", 0.6201, 0.6201, 0.6201], ["Te", "4a", 0, 0, 0], ["Te", "24g", 0.5011, 0.25, 0.25], ["Se", "4b", 0.5, 0.5, 0.5]], "relaxed_in": "r²SCAN+rVV10", "starting_structure": "an ordered model of a disordered alloy, made by putting other elements into a structure from the Materials Project or the Crystallography Open Database and relaxing it with the learned potential PET-OMat"}, "values": {"electron_mass_mₑ": 0.11, "electron_density_of_states_mass_mₑ": 0.099, "effective_density_of_conduction_states_at_300_K_per_cm3": 7.8e+17, "distance_to_the_next_conduction_band_eV": 1.0, "hole_mass_mₑ": 0.6, "hole_density_of_states_mass_mₑ": 1.7, "effective_density_of_valence_states_at_300_K_per_cm3": 5.7e+19, "distance_to_the_next_valence_band_eV": 0.0}, "ground_state": {"method": "r²SCAN+rVV10", "program": "dft", "energy_above_hull_meV_per_atom": 7, "magnetic_order": "none"}, "notes_on_the_results": {"notes": ["Three bands meet at the valence top.", "The remaining notes are on the crystal's structure and ground state.", "The ground state's band edges weren't searched for again with spin–orbit coupling, so its gap with that may be too wide."]}, "run_times": {"this_property": ["r²SCAN+rVV10 single point with band energies (16 atoms, 4×4×4 k-mesh, bands at 10 k-points): 37 s on 4 vCPUs (AMD EPYC).", "r²SCAN+rVV10 single point with band energies, 5 runs (16 atoms, 4×4×4 k-mesh): from 23 s (bands at 54 k-points) to 86 s (bands at 320 k-points) on 16 vCPUs (AMD EPYC), summing to 4.5 min.", "BoltzTraP2, band interpolation and Boltzmann transport (16 atoms, 4 bands, 290 irreducible k-points): 6 s on 4 vCPUs (AMD EPYC).", "Together these used 75 vCPU-minutes."]}}